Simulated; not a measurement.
{"layers_of": "NH3", "formula": "H3N", "series": "Only the coverage changes.", "face": "HfN(100)", "about": "Part of a network of reactions for the thermal atomic layer deposition of HfN on itself. The slab was cut from the crystal at rev-vdW-DF2's lattice (a = 4.529 Å), and is 6.9 Å thick, with its lowest 50% of atoms held and Hf and N outermost. In rev-vdW-DF2 it had the lowest surface energy of 6 endings with the film's own formula, of 6 low-index faces that aren't polar, each in its smallest cell. In rev-vdW-DF2's tests of this slab with Cl, CO and an adatom, a finer k-mesh than the energies' moved an energy of adsorption by up to 0.02 eV (1.1%), a wider cell (where the site was the same) by 0.01 eV (0.6%), and more held layers by 0.07 eV (3.0%), where the percentages are of those energies' mean size. Its low work function can bring the program's warning of density in the vacuum, but 7.5 Å more vacuum moved the energies of NH₃, NH₂ and Br by at most 0.001 eV (0.1% of their binding). Vibrations are taken on a rigid slab, so by the reduced mass the stretch of a bond to one of its N, other than H's, can be a quarter or more too low.", "method": "Plane-wave PAW DFT in our DFT code. rev-vdW-DF2 made the structures and vibrations, from starts that learned potentials proposed, and r²SCAN+rVV10, optB88-vdW and RPBE are single points on those structures. optB88-vdW is close kin to rev-vdW-DF2, so their agreement shows little. RPBE has no dispersion, so it binds large fragments too weakly, to the slab and to each other. A star marks what is adsorbed. Energies are electronic, with no zero-point energy unless they say so. PET-MAD ran with D3 dispersion. The slab is Hf40N40, with its lowest 40 atoms held, in a cell of 1.03 nm² by 22.5 Å, with a dipole correction. Its k-mesh is 2×2 shifted for structures and 3×3 for energies, which are extrapolated from a Gaussian smearing of 0.2 eV. Each energy had a search for lower electronic states. rev-vdW-DF2's also tested for a magnet, and the other methods have spin only where it found one. Each layer is the lowest that was found with every copy whole and touching the slab, and with no atom of the slab over about 1.8 Å from its site. It has to repeat with the cell, so an order that doesn't fit is missed. Copies may not come within bonding distance, of about 1.25 single bonds, except by metal, Si or B atoms, or as bare P. Nothing here tests a layer against breaking up, or against a compound of the film.", "known_errors": ["Against 9 binding energies of H, O and small molecules on Ru, Rh and Ir, derived from measurements, the mean absolute error was 0.33 eV (29% of the mean size) in rev-vdW-DF2, 0.49 (43%) in r²SCAN+rVV10, 0.33 (29%) in optB88-vdW and 0.29 (25%) in RPBE. In rev-vdW-DF2, all of them were too strong. RPBE's error is mostly that of NH₃ and two alkanes, which it binds too weakly or not at all. In rev-vdW-DF2, 7 differences between them of over 0.2 eV (0.61 on average) were 25% off, and 100% had the right sign. So rev-vdW-DF2 missed our pass mark (0.2 eV and 25%, with differences under 50% off and 85% right in sign). Trends between faces are barely tested. No measured case had a halogen, a precursor or a large ligand, or was on Mo or a compound.", "Against the 7 densest layers seen in vacuum on Ru and Rh, the mean absolute error was 0.10 of a layer (17% of the mean size) in rev-vdW-DF2, 0.14 (23%) in r²SCAN+rVV10, 0.10 (17%) in optB88-vdW and 0.08 (14%) in RPBE. Ours end where one more molecule binds by under 30 kT, partly at assumed temperatures, and Cl's and Br's were 56% and 31% too dense in rev-vdW-DF2, though slow sticking may limit the measured ones. Against 2 measured falls of binding with coverage on Ru, the mean absolute error was 0.18 eV (41% of the mean size) in rev-vdW-DF2, 0.15 (34%) in r²SCAN+rVV10, 0.18 (40%) in optB88-vdW and 0.07 (16%) in RPBE. So rev-vdW-DF2 met our pass mark (20% in the layers, and 0.2 eV and 50% in the falls). No measured case was of a large ligand, or on Mo or a compound.", "For 42 random fragments and faces, a search twice as long from another seed differed by 0.010 eV a copy on average over 216 counts (4% of their mean change with coverage), and 0.24 at worst, where no atom of the slab had moved by over 0.8 Å. Where one had, it was 0.037 eV a copy on average over 69 counts (11% of their mean change with coverage), and 0.23 at worst.", "In 54 random cases with no spin in the narrower cells, VASP's r²SCAN+rVV10 gave the changes in a copy's mean energy with coverage within 0.011 eV of this program's on average (2.4% of their mean size), and 0.05 eV at worst."], "search": "At each count the learned potential PET-MAD began 64 to 96 relaxations, of ordered and random arrangements and of changes to the lowest. Another learned potential also ranked the lowest, with short anneals. DFT relaxed up to 4 of each count, and a lower one may exist.", "reaction": "NH3(g) → NH3*", "how_to_read": "A further copy's energy is the mean for those added since the row before. Structures have z from the clean slab's highest atom, and leave out H. Distances between copies leave out H. Only the last listed copy vibrates, with everything else still, and it needn't be a typical one.", "clean_face_in_rev-vdW-DF2": {"sides_Å": [[10.13, 0.0], [0.0, 10.13]], "repeats_of_its_smallest_cell": 10, "work_function_eV": 2.87, "highest_atoms_Å": "Hf 6.09 7.09 -2.32; Hf 7.10 4.05 -2.32; Hf 8.11 1.01 -2.32; Hf 3.05 6.08 -2.32; Hf 4.06 3.04 -2.32; Hf 5.07 0.00 -2.32; Hf 0.01 5.06 -2.32; Hf 1.02 2.03 -2.32; Hf 2.03 9.12 -2.32; Hf 9.12 8.10 -2.32; N 7.10 9.12 -2.30; N 8.11 6.08 -2.30; N 9.13 3.04 -2.30; N 4.06 8.10 -2.30; N 5.07 5.06 -2.30; N 6.09 2.03 -2.30; N 1.02 7.09 -2.30; N 2.03 4.05 -2.30; N 3.05 1.01 -2.30; N 0.01 0.00 -2.30; Hf 7.10 9.11 -0.14; Hf 8.11 6.08 -0.14; Hf 9.12 3.04 -0.14; Hf 4.06 8.10 -0.14; Hf 5.07 5.06 -0.14; Hf 6.09 2.02 -0.14; Hf 1.02 7.09 -0.14; Hf 2.03 4.05 -0.14; Hf 3.05 1.01 -0.14; Hf 0.01 0.00 -0.14; N 6.09 7.09 0.00; N 7.10 4.05 0.00; N 8.11 1.01 0.00; N 3.05 6.08 0.00; N 4.06 3.04 0.00; N 5.07 0.00 0.00; N 0.01 5.06 0.00; N 1.02 2.02 0.00; N 2.04 9.11 0.00; N 9.13 8.10 0.00"}, "layers": [{"copies": 1, "per_nm²": 1.0, "each_further_copy_eV": {"rev-vdW-DF2": -1.07, "r²SCAN+rVV10": -1.17, "optB88-vdW": -1.11, "RPBE": -0.59, "range": "0.58 eV, 59% of their mean size (0.10 eV without RPBE)", "signs": "agree"}, "in_rev-vdW-DF2": {"copies_by_their_bonds": {"N to 1 Hf": 1}, "bonds_to_the_slab_Å": {"N–Hf": "2.39"}, "mean_bader_charge_e": -0.03, "work_function_eV": 2.56, "largest_move_of_a_slab_atom_Å": 0.07, "the_last_copy's_wavenumbers_cm-1": "24 98 106 302 510 511 1153 1577 1582 3283 3391 3400", "structure_Å": "N 4.08 8.16 2.32"}}, {"copies": 2, "per_nm²": 1.9, "each_further_copy_eV": {"rev-vdW-DF2": -1.08, "r²SCAN+rVV10": -1.2, "optB88-vdW": -1.12, "RPBE": -0.6, "range": "0.60 eV, 60% of their mean size (0.12 eV without RPBE)", "signs": "agree"}, "mean_of_all_copies_eV": {"rev-vdW-DF2": -1.08, "r²SCAN+rVV10": -1.19, "optB88-vdW": -1.12, "RPBE": -0.59}, "in_rev-vdW-DF2": {"copies_by_their_bonds": {"N to 1 Hf": 2}, "bonds_to_the_slab_Å": {"N–Hf": "2.38"}, "to_the_nearest_other_copy_Å": "7.16", "mean_bader_charge_e": -0.05, "work_function_eV": 2.42, "largest_move_of_a_slab_atom_Å": 0.07, "the_last_copy's_wavenumbers_cm-1": "37 96 103 304 517 518 1153 1574 1577 3268 3380 3387", "structure_Å": "N 4.01 8.12 2.32; N 9.07 3.06 2.32"}}, {"copies": 3, "per_nm²": 2.9, "each_further_copy_eV": {"rev-vdW-DF2": -1.02, "r²SCAN+rVV10": -1.15, "optB88-vdW": -1.07, "RPBE": -0.54, "range": "0.61 eV, 65% of their mean size (0.13 eV without RPBE)", "signs": "agree"}, "mean_of_all_copies_eV": {"rev-vdW-DF2": -1.06, "r²SCAN+rVV10": -1.17, "optB88-vdW": -1.1, "RPBE": -0.57}, "in_rev-vdW-DF2": {"copies_by_their_bonds": {"N to 1 Hf": 3}, "bonds_to_the_slab_Å": {"N–Hf": "2.38 to 2.39"}, "to_the_nearest_other_copy_Å": "3.49 to 4.64", "mean_bader_charge_e": -0.09, "work_function_eV": 2.46, "largest_move_of_a_slab_atom_Å": 0.08, "the_last_copy's_wavenumbers_cm-1": "92 113 150 299 508 514 1148 1564 1573 3225 3322 3346", "structure_Å": "N 4.10 8.28 2.31; N 9.22 3.00 2.32; N 4.99 4.90 2.31"}}, {"copies": 4, "per_nm²": 3.9, "each_further_copy_eV": {"rev-vdW-DF2": -1.06, "r²SCAN+rVV10": -1.2, "optB88-vdW": -1.11, "RPBE": -0.58, "range": "0.62 eV, 63% of their mean size (0.14 eV without RPBE)", "signs": "agree"}, "mean_of_all_copies_eV": {"rev-vdW-DF2": -1.06, "r²SCAN+rVV10": -1.18, "optB88-vdW": -1.1, "RPBE": -0.58}, "in_rev-vdW-DF2": {"copies_by_their_bonds": {"N to 1 Hf": 4}, "bonds_to_the_slab_Å": {"N–Hf": "2.39"}, "to_the_nearest_other_copy_Å": "3.47", "mean_bader_charge_e": -0.11, "work_function_eV": 2.49, "largest_move_of_a_slab_atom_Å": 0.08, "the_last_copy's_wavenumbers_cm-1": "92 117 158 299 512 518 1152 1564 1574 3225 3324 3344", "structure_Å": "N 3.97 7.94 2.32; N 9.04 2.88 2.32; N 8.20 6.24 2.32; N 3.14 1.18 2.31"}}, {"copies": 5, "per_nm²": 4.9, "each_further_copy_eV": {"rev-vdW-DF2": -1.02, "r²SCAN+rVV10": -1.05, "optB88-vdW": -1.06, "RPBE": -0.6, "range": "0.46 eV, 49% of their mean size (0.04 eV without RPBE)", "signs": "agree"}, "mean_of_all_copies_eV": {"rev-vdW-DF2": -1.05, "r²SCAN+rVV10": -1.15, "optB88-vdW": -1.09, "RPBE": -0.58}, "in_rev-vdW-DF2": {"copies_by_their_bonds": {"N to 1 Hf": 5}, "bonds_to_the_slab_Å": {"N–Hf": "2.39"}, "to_the_nearest_other_copy_Å": "4.39 to 4.53", "mean_bader_charge_e": -0.17, "work_function_eV": 2.58, "largest_move_of_a_slab_atom_Å": 0.08, "the_last_copy's_wavenumbers_cm-1": "44 105 108 299 504 507 1151 1545 1557 3193 3293 3313", "structure_Å": "N 6.14 1.95 2.33; N 8.10 6.15 2.33; N 4.14 8.12 2.33; N -0.06 10.08 2.33; N 2.01 4.09 2.33"}}, {"copies": 6, "per_nm²": 5.8, "each_further_copy_eV": {"rev-vdW-DF2": -0.87, "r²SCAN+rVV10": -1.05, "optB88-vdW": -0.95, "RPBE": -0.22, "range": "0.83 eV, 107% of their mean size (0.18 eV without RPBE)", "signs": "agree"}, "mean_of_all_copies_eV": {"rev-vdW-DF2": -1.02, "r²SCAN+rVV10": -1.14, "optB88-vdW": -1.07, "RPBE": -0.52}, "in_rev-vdW-DF2": {"copies_by_their_bonds": {"N to 1 Hf": 6}, "bonds_to_the_slab_Å": {"N–Hf": "2.40"}, "to_the_nearest_other_copy_Å": "3.34 to 3.48", "mean_bader_charge_e": -0.16, "work_function_eV": 2.58, "largest_move_of_a_slab_atom_Å": 0.08, "the_last_copy's_wavenumbers_cm-1": "81 144 195 290 488 509 1159 1554 1581 3212 3307 3358", "structure_Å": "N 4.46 8.16 2.30; N 9.04 3.23 2.32; N 0.94 6.87 2.32; N 3.13 1.23 2.32; N 5.15 4.88 2.32; N 9.75 -0.04 2.30"}}, {"copies": 7, "per_nm²": 6.8, "each_further_copy_eV": {"rev-vdW-DF2": -0.78, "r²SCAN+rVV10": -0.87, "optB88-vdW": -0.84, "RPBE": -0.16, "range": "0.71 eV, 107% of their mean size (0.09 eV without RPBE)", "signs": "agree"}, "mean_of_all_copies_eV": {"rev-vdW-DF2": -0.99, "r²SCAN+rVV10": -1.1, "optB88-vdW": -1.04, "RPBE": -0.47}, "in_rev-vdW-DF2": {"copies_by_their_bonds": {"N to 1 Hf": 7}, "bonds_to_the_slab_Å": {"N–Hf": "2.39 to 2.43"}, "to_the_nearest_other_copy_Å": "3.26 to 3.59", "mean_bader_charge_e": -0.18, "work_function_eV": 2.6, "largest_move_of_a_slab_atom_Å": 0.08, "the_last_copy's_wavenumbers_cm-1": "103 154 246 288 464 492 1120 1564 1588 3246 3337 3359", "structure_Å": "N 5.87 1.98 2.31; N 1.82 3.98 2.33; N 7.34 9.16 2.31; N 0.27 0.14 2.32; N 3.71 8.27 2.33; N 8.43 5.87 2.33; N 5.17 5.26 2.31"}}, {"copies": 8, "per_nm²": 7.8, "each_further_copy_eV": {"rev-vdW-DF2": -0.65, "r²SCAN+rVV10": -0.78, "optB88-vdW": -0.73, "RPBE": -0.02, "range": "0.76 eV, 139% of their mean size (0.13 eV without RPBE)", "signs": "too near zero to tell"}, "mean_of_all_copies_eV": {"rev-vdW-DF2": -0.94, "r²SCAN+rVV10": -1.06, "optB88-vdW": -1.0, "RPBE": -0.41}, "in_rev-vdW-DF2": {"copies_by_their_bonds": {"N to 1 Hf": 8}, "bonds_to_the_slab_Å": {"N–Hf": "2.41"}, "to_the_nearest_other_copy_Å": "3.43 to 3.44", "mean_bader_charge_e": -0.18, "work_function_eV": 2.53, "largest_move_of_a_slab_atom_Å": 0.07, "the_last_copy's_wavenumbers_cm-1": "142 160 230 274 460 517 1163 1554 1560 2971 3274 3347", "structure_Å": "N 6.28 1.76 2.31; N 7.92 6.34 2.31; N 9.88 9.93 2.31; N 2.85 1.28 2.31; N 4.81 4.87 2.31; N 9.39 3.23 2.31; N 1.22 6.83 2.31; N 4.32 8.30 2.31"}}, {"copies": 9, "per_nm²": 8.8, "each_further_copy_eV": {"rev-vdW-DF2": -0.22, "r²SCAN+rVV10": -0.37, "optB88-vdW": -0.26, "RPBE": 0.56, "range": "0.93 eV, 264% of their mean size (0.15 eV without RPBE)", "signs": "differ, but only by RPBE's"}, "mean_of_all_copies_eV": {"rev-vdW-DF2": -0.86, "r²SCAN+rVV10": -0.98, "optB88-vdW": -0.92, "RPBE": -0.31}, "in_rev-vdW-DF2": {"copies_by_their_bonds": {"N to 1 Hf": 9}, "bonds_to_the_slab_Å": {"N–Hf": "2.42 to 2.46"}, "to_the_nearest_other_copy_Å": "3.10 to 3.32", "mean_bader_charge_e": -0.17, "work_function_eV": 2.58, "largest_move_of_a_slab_atom_Å": 0.07, "the_last_copy's_wavenumbers_cm-1": "132 185 253 271 444 463 1115 1541 1584 3196 3287 3311", "structure_Å": "N 2.03 3.66 2.32; N 4.02 8.46 2.32; N 7.81 5.98 2.31; N 5.71 1.94 2.35; N 4.70 5.25 2.32; N 8.93 2.92 2.34; N 10.66 -0.02 2.32; N 0.87 6.78 2.33; N 7.46 9.25 2.30"}}, {"copies": 10, "per_nm²": 9.7, "each_further_copy_eV": {"rev-vdW-DF2": 0.07, "r²SCAN+rVV10": -0.13, "optB88-vdW": 0.02, "RPBE": 0.94, "range": "1.07 eV, 369% of their mean size (0.20 eV without RPBE)", "signs": "differ"}, "mean_of_all_copies_eV": {"rev-vdW-DF2": -0.77, "r²SCAN+rVV10": -0.9, "optB88-vdW": -0.82, "RPBE": -0.18}, "in_rev-vdW-DF2": {"copies_by_their_bonds": {"N to 1 Hf": 10}, "bonds_to_the_slab_Å": {"N–Hf": "2.42 to 2.47"}, "to_the_nearest_other_copy_Å": "2.95 to 3.22", "mean_bader_charge_e": -0.16, "work_function_eV": 2.68, "largest_move_of_a_slab_atom_Å": 0.06, "the_last_copy's_wavenumbers_cm-1": "204 233 245 351 440 465 1139 1581 1587 3205 3293 3300", "structure_Å": "N 1.06 6.80 2.32; N 10.08 9.71 2.33; N 4.36 8.22 2.34; N 6.04 2.31 2.32; N 2.23 3.79 2.34; N 2.80 0.78 2.31; N 7.99 6.04 2.33; N 7.14 9.54 2.31; N 9.22 3.07 2.33; N 4.84 5.25 2.35"}}], "denser_layers": "With 11 copies PET-MAD's relaxations left no such layer: a copy rose out of contact with the slab (32 starts). DFT didn't try that count. So the last row is where the search ended, and a real layer may saturate before or after it.", "whether_the_methods_agree_on_further_copies": {"margin_eV": 0.05, "on_each_member's_sign": {"agree": 7, "disagree": 2, "too_close_to_tell": 1}, "on_each_pair's_order": {"agree": 34, "disagree": 1, "too_close_to_tell": 10}}, "at_equilibrium": {"about": "Which of these counts, or none, has the lowest free energy under 10 Pa of NH3 as an ideal gas. Every copy is given the last one's harmonic vibrations, or the nearest row's where that copy isn't bound as most are, with modes under 50 cm⁻¹ raised to that. The entropy of their arrangement is left out, so it's rough, and it says nothing of how fast the layer forms, or of whether it reacts instead.", "°C": [200, 300, 400], "copies": {"rev-vdW-DF2": [0, 0, 0], "r²SCAN+rVV10": [5, 0, 0], "optB88-vdW": [5, 0, 0], "RPBE": [0, 0, 0]}, "the_next_lowest_in_rev-vdW-DF2": ["1, at +0.02 eV a cell", "1, at +0.23 eV a cell", "1, at +0.43 eV a cell"]}, "run_times": ["a search for a fragment's layers with the learned potential PET-MAD (124 atoms): 3,337 s on 16 vCPUs (Intel Xeon).", "anneals by molecular dynamics, and relaxations with a learned potential, and not DFT, 10 runs (84 to 120 atoms): 84 to 126 s each on one shared H100.", "relaxations with a learned potential, and not DFT, 10 runs (84 to 120 atoms): 1 to 2 s each on one shared H100.", "rev-vdW-DF2 relaxation of a slab in our DFT code, 39 runs (80 to 120 atoms): 41 to 919 s each on 16 vCPUs (AMD EPYC, Intel Xeon).", "rev-vdW-DF2 single point on a slab in our DFT code, with a search for lower electronic states, 12 runs (80 to 120 atoms): 29 to 1,233 s each on 16 vCPUs (AMD EPYC, Intel Xeon).", "r²SCAN+rVV10 single point on a slab in our DFT code, with a search for lower electronic states, 11 runs (80 to 120 atoms): 190 to 1,025 s each on 16 vCPUs (AMD EPYC, Intel Xeon).", "optB88-vdW single point on a slab in our DFT code, with a search for lower electronic states, 11 runs (80 to 120 atoms): 78 to 164 s each on 16 vCPUs (AMD EPYC, Intel Xeon).", "RPBE single point on a slab in our DFT code, with a search for lower electronic states, 11 runs (80 to 120 atoms): 50 to 110 s each on 16 vCPUs (AMD EPYC, Intel Xeon).", "rev-vdW-DF2 force constants of an adsorbate by finite differences in our DFT code, 10 runs (84 to 120 atoms): 387 to 1,382 s each on 16 vCPUs (AMD EPYC, Intel Xeon)."]}